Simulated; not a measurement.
{"material": "Cu(111) on CdF₂(111) (fluorite structure)", "family": "metal films on oxides and halides", "design": {"metal": "Cu(111)", "substrate": "CdF2(111)"}, "interface": "Cu(111) on CdF₂(111) (fluorite structure)", "metal_structure": "fcc", "model": "A clean film on a clean face, at 0 K. It is strained to a common cell with at least six of its atoms to a layer, and never to a smaller one or a multiple of that, even where the two lattices match, so it usually meets the face at many different sites. The work of adhesion is the work to part them, or twice the metal's surface energy if that is less. The contact angle follows from it by the Young–Dupré equation.", "method": "r²SCAN+rVV10 with PAW at 450 eV, in the DFT code. The learned potential PET-MAD searched for the face's reconstruction and the film's placing, and DFT relaxed the lowest that it found, with the ceramic's lower half held and the film's outer layers rigid. There is no dipole correction. Each material's crystal and surface energy, and an insulator's band edges, were calculated once beforehand, and aren't among this design's timed runs.", "check_against_measurements": {"summary": "The work of adhesion was compared with published wetting, mostly read at second hand (Harding 1970, Ogino 1973, Li 1992, Gladkikh 2015, and others). Nearly all is of liquid drops, whose works were divided by 0.78, the median ratio of the liquids' measured tensions to the calculated surface energies. On 46 pairs, changes were 0.73 J/m² off, against 0.84 for predicting none, but changes of substrate alone were no better than predicting none, and Fe, Co and Ni on silica came out about 1 J/m² too low. So the least change is supported only for a change of metal. A single contact angle, fitted to all pairs, does better, at 0.60. Pairs that reacted in the laboratory were left out, though some are allowed here, such as Ti on MgO. The angle was not scored, and the height and the barrier are unchecked. Three pairs that were found later, on Y₂O₃ and BaTiO₃, were missed by 0.4 to 0.6 J/m², and leave those figures nearly as they are. Only 16 of the listed crystals were compared, so the rest are unchecked, as are films of Sb, Bi and compounds.", "properties": {"work of adhesion": {"bar": "missed, with an error in a change of 0.73 J/m² where at most 0.45 was allowed, and 73% of signs right where 80% were needed", "least_change_taken_as_resolved": "0.8 J/m²"}}, "failed": {"a work of adhesion's change between two substrates": "an error in a change of 0.68 J/m², against a bar of 0.45 and 0.60 for predicting no change"}}, "warnings": ["A barrier below about 1 eV may be no barrier at all, since r²SCAN's Fermi level stops near its own conduction edge, which lies up to 0.8 eV below HSE06's."], "work_of_adhesion_J_per_m2": 0.8, "work_to_part_J_per_m2": 0.8, "work_to_part_before_sides_relax_J_per_m2": 0.9, "work_to_part_by_PET_MAD_J_per_m2": 0.62, "given_back_as_sides_relax_J_per_m2": {"film": 0.01, "ceramic": 0.09}, "contact_angle_degrees": 125, "metal_surface_energy_J_per_m2": 1.85, "ceramic_surface_energy_mean_of_both_faces_J_per_m2": 0.61, "first_layer_above_highest_ceramic_atom_angstrom": 2.15, "first_layer_to_nearest_ceramic_atom": {"Cu–F": {"least_angstrom": 2.16, "mean_angstrom": 2.61, "film_atoms": 9, "film_atoms_near_the_least": 3, "near_means_within_angstrom": 0.35}, "Cu–Cd": {"least_angstrom": 3.11, "mean_angstrom": 3.27, "film_atoms": 9, "film_atoms_near_the_least": 6, "near_means_within_angstrom": 0.35}}, "in_the_top_angstrom_of_a_cell_of_the_bare_face": "1 F and 1 Cd", "area_angstrom2": 49.8, "film_principal_strains": [0.0043, 0.0043], "angle_as_laid_between_film_shortest_in_plane_bond_and_face_shortest_repeat_degrees": 0.0, "k_mesh": [4, 4, 1], "electron_barrier_with_HSE06_edges_eV": 0.68, "ceramic_HSE06_gap_on_its_mesh_eV": 5.28, "barrier_range_over_the_middle_atoms_eV": 0.52, "barrier_definition": "The bulk's HSE06 conduction edge, lined up on the electrostatic potential at the slab's middle atoms, less the slab's r²SCAN+rVV10 Fermi level. The range is the span of those atoms' line-ups. That span is between single sites of a thin, relaxed slab, and isn't the mean's error. In 173 test designs the innermost atoms alone moved the mean by at most about 0.25 eV.", "bulk_HSE06_and_r2SCAN_edges_seconds_on_16_CPUs": 9, "crystals": ["CdF₂ is indexed in Fm-3m, with a = 5.364 Å, as DFT relaxed it. It started from the Crystallography Open Database's entry 9009006, which PET-MAD relaxed first."], "structure_relaxed_by_PET_MAD": {"cell_angstrom": [[3.793, 6.57, 0.0], [-7.586, 0.0, 0.0], [0.0, 0.0, 27.234]], "elements": ["F", "F", "F", "F", "Cd", "Cd", "Cd", "Cd", "F", "F", "F", "F", "F", "F", "F", "F", "Cd", "Cd", "Cd", "Cd", "F", "F", "F", "F", "F", "F", "F", "F", "Cd", "Cd", "Cd", "Cd", "F", "F", "F", "F", "Cu", "Cu", "Cu", "Cu", "Cu", "Cu", "Cu", "Cu", "Cu", "Cu", "Cu", "Cu", "Cu", "Cu", "Cu", "Cu", "Cu", "Cu", "Cu", "Cu", "Cu", "Cu", "Cu", "Cu", "Cu", "Cu", "Cu", "Cu", "Cu", "Cu", "Cu", "Cu", "Cu", "Cu", "Cu", "Cu"], "positions_angstrom": [[-0.002, 2.188, 5.5], [1.894, 5.473, 5.5], [-3.796, 2.188, 5.5], [-1.899, 5.473, 5.5], [-1.899, 1.092, 6.283], [-0.002, 4.377, 6.283], [-5.692, 1.092, 6.283], [-3.796, 4.377, 6.283], [-0.002, 6.568, 7.06], [-1.899, 3.282, 7.06], [3.791, 6.568, 7.06], [1.894, 3.282, 7.06], [-1.897, 1.094, 8.609], [-0.001, 4.379, 8.609], [-5.691, 1.094, 8.609], [-3.794, 4.379, 8.609], [-3.793, 0.0, 9.387], [-1.897, 3.285, 9.387], [0.0, 0.0, 9.387], [1.897, 3.285, 9.387], [-0.002, 2.192, 10.264], [1.924, 5.456, 10.229], [-3.792, 2.221, 10.232], [-1.924, 5.455, 10.232], [0.0, 6.568, 11.72], [-1.873, 3.262, 11.861], [3.795, 6.604, 11.846], [1.872, 3.26, 11.854], [0.0, 2.186, 12.593], [1.899, 5.47, 12.485], [-3.794, 2.19, 12.495], [-1.901, 5.469, 12.49], [-2.0, 1.023, 13.419], [0.002, 4.49, 13.408], [-5.582, 1.023, 13.422], [-3.801, 4.391, 13.426], [-10.099, 5.051, 15.627], [-5.029, 5.049, 15.618], [-7.566, 9.437, 15.638], [-7.566, 5.037, 15.51], [-2.522, 9.429, 15.642], [-8.848, 7.256, 15.514], [-5.025, 9.429, 15.641], [-3.773, 7.26, 15.644], [-6.284, 7.256, 15.512], [-10.083, 6.514, 17.63], [-5.051, 6.512, 17.627], [-11.36, 4.324, 17.66], [-7.567, 6.514, 17.537], [-6.309, 4.334, 17.627], [-8.828, 8.691, 17.634], [-8.823, 4.333, 17.63], [-3.774, 8.703, 17.664], [-6.305, 8.691, 17.634], [-2.509, 7.97, 19.678], [-5.038, 7.97, 19.678], [-3.774, 5.78, 19.678], [-7.567, 7.97, 19.678], [-6.302, 5.78, 19.678], [-5.038, 3.59, 19.678], [-8.831, 5.78, 19.678], [-7.567, 3.59, 19.678], [-10.096, 3.59, 19.678], [-10.096, 5.05, 21.734], [-5.038, 5.05, 21.734], [-7.567, 9.43, 21.734], [-7.567, 5.05, 21.734], [-2.509, 9.43, 21.734], [-8.831, 7.24, 21.734], [-5.038, 9.43, 21.734], [-3.774, 7.24, 21.734], [-6.302, 7.24, 21.734]]}, "structure_relaxed_by_DFT": {"cell_angstrom": [[3.793, 6.57, 0.0], [-7.586, 0.0, 0.0], [0.0, 0.0, 27.234]], "elements": ["F", "F", "F", "F", "Cd", "Cd", "Cd", "Cd", "F", "F", "F", "F", "F", "F", "F", "F", "Cd", "Cd", "Cd", "Cd", "F", "F", "F", "F", "F", "F", "F", "F", "Cd", "Cd", "Cd", "Cd", "F", "F", "F", "F", "Cu", "Cu", "Cu", "Cu", "Cu", "Cu", "Cu", "Cu", "Cu", "Cu", "Cu", "Cu", "Cu", "Cu", "Cu", "Cu", "Cu", "Cu", "Cu", "Cu", "Cu", "Cu", "Cu", "Cu", "Cu", "Cu", "Cu", "Cu", "Cu", "Cu", "Cu", "Cu", "Cu", "Cu", "Cu", "Cu"], "positions_angstrom": [[-0.002, 2.188, 5.5], [1.894, 5.473, 5.5], [-3.796, 2.188, 5.5], [-1.899, 5.473, 5.5], [-1.899, 1.092, 6.283], [-0.002, 4.377, 6.283], [-5.692, 1.092, 6.283], [-3.796, 4.377, 6.283], [-0.002, 6.568, 7.06], [-1.899, 3.282, 7.06], [3.791, 6.568, 7.06], [1.894, 3.282, 7.06], [-1.897, 1.094, 8.609], [-0.001, 4.379, 8.609], [-5.691, 1.094, 8.609], [-3.794, 4.379, 8.609], [-3.793, 0.0, 9.387], [-1.897, 3.285, 9.387], [0.0, 0.0, 9.387], [1.897, 3.285, 9.387], [-0.003, 2.193, 10.199], [1.93, 5.452, 10.166], [-3.792, 2.231, 10.171], [-1.931, 5.45, 10.169], [-0.003, 6.568, 11.616], [-1.848, 3.25, 11.786], [3.794, 6.632, 11.763], [1.843, 3.246, 11.775], [-0.002, 2.185, 12.714], [1.908, 5.464, 12.457], [-3.795, 2.198, 12.471], [-1.911, 5.464, 12.465], [-2.052, 0.99, 13.324], [0.004, 4.557, 13.322], [-5.533, 0.995, 13.329], [-3.804, 4.393, 13.257], [-10.11, 5.047, 15.52], [-5.038, 5.045, 15.518], [-7.576, 9.437, 15.529], [-7.576, 5.039, 15.433], [-2.533, 9.424, 15.494], [-8.852, 7.249, 15.437], [-5.034, 9.424, 15.491], [-3.784, 7.256, 15.494], [-6.3, 7.248, 15.433], [-10.094, 6.518, 17.508], [-5.046, 6.518, 17.508], [-11.362, 4.325, 17.541], [-7.568, 6.515, 17.456], [-6.31, 4.327, 17.508], [-8.836, 8.699, 17.512], [-8.827, 4.326, 17.508], [-3.777, 8.704, 17.525], [-6.302, 8.698, 17.512], [-2.502, 7.98, 19.553], [-5.031, 7.98, 19.553], [-3.766, 5.79, 19.553], [-7.56, 7.98, 19.553], [-6.295, 5.79, 19.553], [-5.031, 3.6, 19.553], [-8.824, 5.79, 19.553], [-7.56, 3.6, 19.553], [-10.089, 3.6, 19.553], [-10.089, 5.06, 21.609], [-5.031, 5.06, 21.609], [-7.56, 9.44, 21.609], [-7.56, 5.06, 21.609], [-2.502, 9.44, 21.609], [-8.824, 7.25, 21.609], [-5.031, 9.44, 21.609], [-3.766, 7.25, 21.609], [-6.295, 7.25, 21.609]]}, "run_times": ["search of a film's placings with PET-MAD (72 atoms): 49 s on 16 vCPUs (Intel Xeon).", "r²SCAN+rVV10 relaxation of a slab, 5 runs (36 to 72 atoms): 28 to 226 s each on 16 vCPUs (AMD EPYC, Intel Xeon).", "r²SCAN+rVV10 levels of a slab (72 atoms): 113 s on 16 vCPUs (AMD EPYC)."]}